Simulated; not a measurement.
{"material": "amorphous B₀.₆Mg₀.₄O₁.₃ on 4H-SiC", "family": "amorphous insulators on GaN and silicon carbide", "design": {"channel": "4H-SiC", "host": "B", "guest": "Mg", "share": 0.4, "nitrogen": 0}, "what": "one cell of amorphous B₀.₆Mg₀.₄O₁.₃", "formula": "Mg23B34O74", "method": "Quenched from the melt with the learned potential PET-MAD, which also gave the vibrations, and relaxed with its cell in r²SCAN (our DFT code). The gap with vibrations is from one snapshot, so its difference from the gap at rest is noisy. A gap is at Γ. It passes over one filled level for every 20 anions, and up to as many empty ones that are spread over fewer than ten atoms. The optical permittivity is from r²SCAN in VASP.", "check_against_measurements": {"summary": "Barriers for holes were compared with 18 photoemission values from three groups, mostly of simple oxides on GaN. A change of insulator within one group's values was 0.63 eV off, against 1.03 eV for predicting no change, but among the metal oxides alone it was hardly better than predicting no change. Barriers for electrons failed the same check (1.6 eV off, no better than no change), and oxynitrides, the interface's own dipole and the other properties are unchecked.", "properties": {"barrier for holes": {"bar": "missed, with an error in a change of 0.63 eV, where 0.5 was allowed and predicting no change gives 1.03", "least_change_taken_as_resolved": "0.65 eV"}}, "failed": {"barrier for electrons": "an error in a change of 1.63 eV, against a bar of 0.50 and 1.60 for predicting no change"}}, "known_limit": "Against 12 measured cases on GaN and SiC, ten of this method's conduction edges were within about 0.8 eV, as often high as low. MgO's was about 3 eV too low, and that of an oxide of Al and Ti 1.5 eV too high. So a change in the barrier for electrons between insulators was no better than predicting none.", "caveats": ["By our own rule, a cell is partly crystallised if its cations' strongest Bragg peak is over half a perfect crystal's. Glassy ones have 0.15 to 0.4 of it, and some lie between.", "The hybrid's gaps of these glasses can miss those of real films by about 2 eV either way. Silica's is 9.9 eV against a measured 8.9 (Afanas'ev and Stesmans, 2000), and MgO's barriers on GaN are 2.3 eV for holes and 0.1 for electrons, against a measured 1.2 and 2.8 (Supardan and colleagues, 2019)."], "quench_ps": 14.1, "partly_crystallised": false, "density_g_cm3": 1.99, "optical_permittivity_zz": 2.163, "gap_ev": {"r2scan": 4.77, "hse06": 5.833, "dielectric_dependent_pbe0": 8.673, "dielectric_dependent_pbe0_with_vibrations": 8.363}, "cations": {"B": {"anions_around": 2.765, "median_bond_angstrom": 1.36}, "Mg": {"anions_around": 4.87, "median_bond_angstrom": 2.026}}, "largest_force_left_ev_angstrom": 0.05, "structure_from_learned_potential": {"lattice_angstrom": [[12.317, 0.0, 0.0], [0.0, 12.317, 0.0], [0.0, 0.0, 12.317]], "sites_fractional": [["O", 0.251, 0.4956, 0.3339], ["O", 0.0966, 0.0244, 0.1602], ["O", 0.8052, 0.4589, 0.8225], ["B", 0.0321, 0.5957, 0.4713], ["B", 0.8749, 0.6543, 0.9284], ["Mg", 0.4602, 0.3986, 0.908], ["O", 0.5623, 0.3241, 0.7928], ["O", 0.4569, 0.0059, 0.9823], ["B", 0.7094, 0.8652, 0.5945], ["O", 0.3665, 0.0953, 0.1174], ["B", 0.9868, 0.3581, 0.714], ["Mg", 0.5282, 0.9923, 0.8453], ["O", 0.015, 0.527, 0.5571], ["B", 0.7914, 0.8227, 0.416], ["Mg", 0.1417, 0.103, 0.0319], ["O", 0.2003, 0.2631, 0.3519], ["Mg", 0.7604, 0.1297, 0.1829], ["Mg", 0.2714, 0.942, 0.6838], ["O", 0.0027, 0.1309, 0.95], ["B", 0.1475, 0.3407, 0.0398], ["B", 0.3535, 0.064, 0.2213], ["B", 0.8682, 0.3255, 0.0796], ["O", 0.8365, 0.3634, 0.4072], ["Mg", 0.7478, 0.6011, 0.7455], ["O", 0.1936, 0.2523, 0.0584], ["O", 0.1976, 0.6739, 0.3206], ["B", 0.6395, 0.7874, 0.7756], ["O", 0.715, 0.8124, 0.4949], ["O", 0.1008, 0.9317, 0.3223], ["O", 0.0945, 0.4255, 0.0178], ["O", 0.8756, 0.9024, 0.072], ["O", 0.4288, 0.7265, 0.6512], ["O", 0.8794, 0.595, 0.2503], ["O", 0.8726, 0.1038, 0.7425], ["O", 0.0248, 0.7042, 0.4791], ["Mg", 0.332, 0.3639, 0.3431], ["O", 0.1899, 0.1553, 0.5153], ["B", 0.4317, 0.3045, 0.1164], ["Mg", 0.7615, 0.3536, 0.6791], ["B", 0.0799, 0.9191, 0.6929], ["O", 0.5373, 0.7709, 0.0684], ["O", 0.5257, 0.0867, 0.5988], ["B", 0.5507, 0.1192, 0.2857], ["B", 0.5518, 0.4372, 0.4048], ["O", 0.3293, 0.6433, 0.8713], ["O", 0.0311, 0.2162, 0.4219], ["O", 0.7134, 0.0251, 0.0625], ["O", 0.7008, 0.5979, 0.0392], ["O", 0.3098, 0.4506, 0.9356], ["B", 0.2504, 0.2126, 0.4412], ["O", 0.878, 0.2123, 0.0865], ["Mg", 0.4387, 0.0967, 0.4579], ["O", 0.1466, 0.8321, 0.6672], ["O", 0.0306, 0.2939, 0.7892], ["B", 0.0876, 0.2759, 0.3409], ["Mg", 0.8942, 0.2415, 0.5052], ["O", 0.4732, 0.4831, 0.7586], ["O", 0.0089, 0.1307, 0.5867], ["Mg", 0.9672, 0.9313, 0.2116], ["O", 0.3566, 0.2336, 0.4469], ["O", 0.6517, 0.4123, 0.4046], ["B", 0.1551, 0.9938, 0.2491], ["O", 0.6512, 0.4669, 0.6787], ["O", 0.4029, 0.3316, 0.2088], ["B", 0.4423, 0.0202, 0.6314], ["O", 0.7193, 0.2191, 0.7607], ["O", 0.4362, 0.6553, 0.2019], ["O", 0.8612, 0.9124, 0.4187], ["B", 0.8045, 0.1544, 0.8059], ["B", 0.617, 0.2266, 0.8125], ["O", 0.8491, 0.3946, 0.1589], ["O", 0.3631, 0.994, 0.556], ["B", 0.6355, 0.5153, 0.0003], ["Mg", 0.9289, 0.443, 0.2985], ["O", 0.625, 0.8654, 0.8497], ["Mg", 0.6441, 0.732, 0.9616], ["O", 0.2634, 0.0222, 0.2696], ["Mg", 0.4595, 0.6382, 0.7779], ["Mg", 0.0309, 0.1319, 0.7699], ["O", 0.6892, 0.7885, 0.6757], ["B", 0.5644, 0.4301, 0.735], ["B", 0.8444, 0.0205, 0.3836], ["B", 0.884, 0.7031, 0.2784], ["O", 0.8125, 0.1638, 0.9165], ["O", 0.4557, 0.4662, 0.3974], ["O", 0.9341, 0.5873, 0.9794], ["O", 0.798, 0.7403, 0.3435], ["Mg", 0.0872, 0.7804, 0.3496], ["O", 0.8099, 0.7147, 0.879], ["O", 0.4715, 0.2805, 0.024], ["O", 0.064, 0.5419, 0.3768], ["B", 0.0791, 0.1609, 0.5105], ["B", 0.9733, 0.5464, 0.6586], ["O", 0.7198, 0.2796, 0.5339], ["B", 0.7382, 0.3485, 0.4495], ["Mg", 0.0002, 0.4398, 0.8963], ["O", 0.6004, 0.1502, 0.1918], ["O", 0.7252, 0.9711, 0.609], ["O", 0.4419, 0.0775, 0.2916], ["Mg", 0.3552, 0.6236, 0.3295], ["O", 0.0092, 0.472, 0.7362], ["Mg", 0.5462, 0.1256, 0.0373], ["O", 0.2613, 0.0291, 0.9652], ["O", 0.9128, 0.3365, 0.6361], ["O", 0.0407, 0.338, 0.2709], ["O", 0.5821, 0.1468, 0.8754], ["O", 0.971, 0.9051, 0.6667], ["O", 0.4094, 0.7079, 0.4496], ["O", 0.1277, 0.0092, 0.7359], ["O", 0.9088, 0.6312, 0.6829], ["B", 0.3155, 0.5487, 0.9073], ["B", 0.9051, 0.1636, 0.9788], ["B", 0.1704, 0.5687, 0.3387], ["O", 0.5316, 0.5227, 0.978], ["B", 0.4193, 0.7188, 0.5499], ["O", 0.4227, 0.9813, 0.7337], ["O", 0.6922, 0.4154, 0.9789], ["Mg", 0.8329, 0.5477, 0.1113], ["O", 0.5944, 0.1229, 0.3857], ["O", 0.8755, 0.3645, 0.9706], ["O", 0.8507, 0.0396, 0.2752], ["O", 0.6124, 0.6806, 0.8074], ["O", 0.8268, 0.0965, 0.4626], ["B", 0.4866, 0.7111, 0.1336], ["B", 0.7922, 0.9593, 0.0613], ["O", 0.9634, 0.772, 0.2482], ["Mg", 0.6671, 0.1089, 0.5279], ["B", 0.3556, 0.0363, 0.0136], ["Mg", 0.8823, 0.0187, 0.6065], ["B", 0.7853, 0.4142, 0.9195], ["Mg", 0.0048, 0.7577, 0.6269]]}, "structure_after_r2scan": {"lattice_angstrom": [[12.225, -0.862, -0.351], [-0.862, 11.675, -0.274], [-0.351, -0.274, 12.419]], "sites_fractional": [["O", 0.3037, 0.5688, 0.3303], ["O", 0.0582, 0.9958, 0.1385], ["O", 0.7973, 0.4502, 0.8229], ["B", 0.0743, 0.6176, 0.4966], ["B", 0.9009, 0.6485, 0.9416], ["Mg", 0.4504, 0.3759, 0.9019], ["O", 0.5545, 0.3058, 0.7972], ["O", 0.4393, 0.9745, 0.979], ["B", 0.7347, 0.8346, 0.5973], ["O", 0.3664, 0.061, 0.119], ["B", 0.9908, 0.3769, 0.7217], ["Mg", 0.5213, 0.9703, 0.8506], ["O", 0.0599, 0.5703, 0.5958], ["B", 0.7998, 0.7898, 0.4095], ["Mg", 0.126, 0.06, 0.0113], ["O", 0.2133, 0.3248, 0.3799], ["Mg", 0.7452, 0.1792, 0.2214], ["Mg", 0.2567, 0.9465, 0.6864], ["O", 0.0027, 0.0906, 0.9099], ["B", 0.146, 0.3112, 0.0497], ["B", 0.3317, 0.0629, 0.22], ["B", 0.8714, 0.2809, 0.0551], ["O", 0.8018, 0.2931, 0.3677], ["Mg", 0.7522, 0.597, 0.7471], ["O", 0.1906, 0.2221, 0.0597], ["O", 0.2097, 0.7272, 0.3282], ["B", 0.6581, 0.784, 0.7758], ["O", 0.7995, 0.7849, 0.521], ["O", 0.06, 0.9484, 0.3177], ["O", 0.0963, 0.3975, 0.0377], ["O", 0.7958, 0.8945, 0.072], ["O", 0.4643, 0.7045, 0.6362], ["O", 0.8671, 0.5476, 0.2502], ["O", 0.856, 0.1232, 0.71], ["O", 0.0202, 0.7046, 0.4644], ["Mg", 0.3566, 0.4217, 0.3457], ["O", 0.1988, 0.1953, 0.5253], ["B", 0.4287, 0.3179, 0.1225], ["Mg", 0.7606, 0.3468, 0.6792], ["B", 0.0682, 0.9253, 0.6939], ["O", 0.5725, 0.7992, 0.042], ["O", 0.5262, 0.0859, 0.6037], ["B", 0.5306, 0.1311, 0.2973], ["B", 0.574, 0.4435, 0.4317], ["O", 0.345, 0.6303, 0.8554], ["O", 0.0393, 0.258, 0.4411], ["O", 0.6858, 0.0611, 0.0834], ["O", 0.7178, 0.6095, 0.0515], ["O", 0.3033, 0.4296, 0.9211], ["B", 0.2642, 0.2597, 0.4564], ["O", 0.9134, 0.1801, 0.0504], ["Mg", 0.4275, 0.1191, 0.4711], ["O", 0.1192, 0.8325, 0.6646], ["O", 0.0306, 0.3064, 0.7913], ["B", 0.0992, 0.3244, 0.3653], ["Mg", 0.8932, 0.2363, 0.511], ["O", 0.4692, 0.4586, 0.7534], ["O", 0.0139, 0.1421, 0.5844], ["Mg", 0.9196, 0.9172, 0.2059], ["O", 0.3729, 0.2693, 0.4542], ["O", 0.6543, 0.3883, 0.4161], ["B", 0.1165, 0.9956, 0.2348], ["O", 0.6437, 0.448, 0.6736], ["O", 0.4059, 0.3609, 0.2104], ["B", 0.4332, 0.0186, 0.633], ["O", 0.7064, 0.2077, 0.7661], ["O", 0.4368, 0.7937, 0.1858], ["O", 0.8134, 0.8902, 0.3564], ["B", 0.7912, 0.1394, 0.7891], ["B", 0.6093, 0.2128, 0.8209], ["O", 0.8323, 0.3243, 0.1456], ["O", 0.3407, 0.0085, 0.5619], ["B", 0.6457, 0.5185, 0.0038], ["Mg", 0.9023, 0.3988, 0.2855], ["O", 0.6422, 0.882, 0.8239], ["Mg", 0.7001, 0.752, 0.9751], ["O", 0.229, 0.0372, 0.2545], ["Mg", 0.4739, 0.6234, 0.7691], ["Mg", 0.0279, 0.1375, 0.756], ["O", 0.7132, 0.7629, 0.6809], ["B", 0.5578, 0.4085, 0.7328], ["B", 0.8224, 0.0134, 0.3626], ["B", 0.8674, 0.6624, 0.2772], ["O", 0.8093, 0.1126, 0.8935], ["O", 0.4957, 0.499, 0.4298], ["O", 0.9468, 0.5737, 0.992], ["O", 0.7937, 0.6866, 0.3543], ["Mg", 0.0723, 0.7882, 0.3376], ["O", 0.8475, 0.7153, 0.8919], ["O", 0.4565, 0.2753, 0.0337], ["O", 0.1465, 0.5668, 0.4364], ["B", 0.0872, 0.1929, 0.5195], ["B", 0.9869, 0.5647, 0.6756], ["O", 0.7282, 0.2586, 0.5368], ["B", 0.7239, 0.3055, 0.4396], ["Mg", 0.0169, 0.4345, 0.9107], ["O", 0.5796, 0.1727, 0.2098], ["O", 0.7101, 0.9395, 0.5885], ["O", 0.4149, 0.0933, 0.3022], ["Mg", 0.3712, 0.7322, 0.3102], ["O", 0.0163, 0.4961, 0.7601], ["Mg", 0.529, 0.1205, 0.0509], ["O", 0.2396, 0.9743, 0.9702], ["O", 0.9183, 0.3553, 0.6343], ["O", 0.0502, 0.3759, 0.2905], ["O", 0.575, 0.1381, 0.8925], ["O", 0.9553, 0.9125, 0.6687], ["O", 0.4561, 0.773, 0.4477], ["O", 0.1313, 0.0249, 0.7348], ["O", 0.8984, 0.6204, 0.6756], ["B", 0.32, 0.5318, 0.8912], ["B", 0.9125, 0.1233, 0.9476], ["B", 0.2157, 0.6175, 0.3619], ["O", 0.5411, 0.5077, 0.9758], ["B", 0.4591, 0.7374, 0.5417], ["O", 0.4174, 0.966, 0.7288], ["O", 0.708, 0.4192, 0.9905], ["Mg", 0.8285, 0.5114, 0.101], ["O", 0.5834, 0.125, 0.3949], ["O", 0.8694, 0.3425, 0.9589], ["O", 0.8333, 0.057, 0.2648], ["O", 0.632, 0.6781, 0.8232], ["O", 0.8212, 0.0739, 0.4579], ["B", 0.5021, 0.7966, 0.111], ["B", 0.7387, 0.977, 0.0772], ["O", 0.9355, 0.7479, 0.2349], ["Mg", 0.6589, 0.0811, 0.5286], ["B", 0.3403, 0.9941, 0.0143], ["Mg", 0.8766, 0.0154, 0.5947], ["B", 0.7852, 0.4038, 0.9176], ["Mg", 0.9637, 0.7592, 0.6012]]}, "run_times": ["r²SCAN and HSE06 on the channel's crystal in our DFT code (8 atoms): 8 s on 16 vCPUs (Intel Xeon).", "melt, quench and vibrations of the glass with PET-MAD, 6 runs (131 atoms): 1,390 to 1,945 s each on 4 vCPUs (Intel Xeon).", "r²SCAN relaxation of the glass in our DFT code, 6 runs (131 atoms): 235 to 825 s each on 16 vCPUs (AMD EPYC).", "levels of the glass in our DFT code, once with HSE06 and twice with dielectric-dependent PBE0, 6 runs (131 atoms): 247 to 643 s each on 16 vCPUs (AMD EPYC, Intel Xeon).", "melt and quench of the insulator on the channel with PET-MAD, 10 runs (302 atoms): 1,370 to 2,985 s each on 16 vCPUs (AMD EPYC, Intel Xeon).", "r²SCAN relaxation of the stack in our DFT code, 10 runs (398 atoms): 210 to 527 s each on 16 vCPUs (AMD EPYC, Intel Xeon)."]}